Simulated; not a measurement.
{"formula": "C8H7F3O6PbS", "space_group": "P-1", "property": "refractive index and optical absorption", "method": {"name": "r²SCAN+rVV10 by independent particles, moved to HSE06's gap, without excitons, local fields, phonons or spin–orbit coupling", "program": "dft", "known_error": "In our tests on three crystals of molecules or rare-gas atoms the refractive index was 6 to 9% too high, partly because their relaxed cells are denser than the measured ones."}, "notes": ["Local fields, which are strong in a molecule or a molecular ion, would lower the index most along its bonds, and can halve the birefringence, though they hardly changed a carbonate's. If p, d or f levels of Pb form a band edge, spin–orbit coupling mixes them, which can brighten a weak or forbidden transition, though not one that parity forbids, and can shrink the spread between polarisations.", "The onsets rest on HSE06's gap, which is too narrow in such crystals, and leave out excitons, which lower a real edge and so take back much of that error, or reverse it. In our two tests, that gap lay 0.3 and 0.4 eV above the measured edge of absorption.", "In our tests on five halides of Tl or Pb, HSE06's gap with the coupling was 0.4 to 1.0 eV narrower than the measured one.", "Coordinates of k are in the reciprocal axes of the conventional cell.", "The remaining notes are on the crystal's structure and ground state.", "In a crystal of molecules, the gap in r²SCAN+rVV10 was typically 35 to 45% narrower than by G₀W₀ in our tests."], "values": {"refractive_index_at_long_wavelengths": 1.81, "electronic_permittivity": 3.26, "refractive_index_at_589_nm": 1.89, "refractive_index_at_589_nm_by_polarisation": {"at 38° from b": 1.58, "at 27° from a": 1.93, "at 30° from c": 2.12}, "birefringence_at_long_wavelengths": 0.425, "birefringence_at_589_nm": 0.542, "abbe_number": 11, "onset_of_direct_absorption_at_1_per_μm_eV": 3.37, "onset_above_band_gap_eV": 0.1, "onset_of_direct_absorption_at_10_per_μm_eV": 3.61, "direct_absorption_at_589_nm_per_μm": 0, "efficiency_of_an_ideal_solar_cell_0.5_μm_thick_by_direct_absorption_percent": 1.8}, "structure": {"cell": {"a": 7.513, "b": 7.965, "c": 9.864, "alpha": 84.66, "beta": 77.45, "gamma": 88.81}, "sites": [["Pb", "2i", 0.2267, 0.092, 0.0414], ["H", "2i", 0.0565, 1.0012, 0.6188], ["H", "2i", 0.1912, 0.8651, 0.4222], ["H", "2i", 0.3714, 0.4052, 0.9102], ["H", "2i", 0.3633, 0.3795, 0.4541], ["H", "2i", 0.3758, 0.2899, 0.2373], ["H", "2i", 0.4519, 0.6952, 0.3869], ["H", "2i", 0.5243, 0.2803, 0.851], ["C", "2i", -0.0153, 0.5438, 0.2772], ["C", "2i", 0.1806, 0.9312, 0.6246], ["C", "2i", 0.2325, 0.9429, 0.7522], ["C", "2i", 0.2607, 0.8499, 0.5083], ["C", "2i", 0.4017, 0.8747, 0.7871], ["C", "2i", 0.4147, 0.7482, 0.4865], ["C", "2i", 0.48, 0.2379, 0.29], ["C", "2i", 0.4739, 0.2931, 0.42], ["O", "2i", 0.0412, 0.6958, 0.0231], ["O", "2i", 0.1267, 0.0222, 0.8457], ["O", "2i", 0.2372, 0.768, 0.1782], ["O", "2i", 0.2718, 0.4963, 0.081], ["O", "2i", 0.3936, 0.3029, 0.8622], ["O", "2i", 0.4367, 0.9173, 0.9016], ["S", "2i", 0.1496, 0.6353, 0.1219], ["F", "2i", 0.1346, 0.5538, 0.7594], ["F", "2i", 0.1052, 0.3348, 0.6515], ["F", "2i", 0.0741, 0.4501, 0.3614]], "relaxed_in": "r²SCAN+rVV10", "starting_structure": "a measured one from the Crystallography Open Database"}, "ground_state": {"method": "r²SCAN+rVV10", "program": "dft", "energy_above_hull_meV_per_atom": 268, "magnetic_order": "none"}, "notes_on_the_results": {"notes": ["Every transition is moved up by 0.65 eV, which makes the least direct gap 3.35 eV, as in HSE06. The band gap in HSE06 is 3.28 eV, and without phonons nothing is absorbed between the two.", "The transition across r²SCAN+rVV10's least direct gap, at the zone-boundary point k = (0.5, 0.5, 0.5), is forbidden or nearly so: its Kane energy 2|p|²/m is under 0.01 eV. The first transition at that point whose mean Kane energy is 1 eV or more lies 0.24 eV higher.", "Some polarisation reaches 1 per μm at 3.35 eV, and at 5.08 eV all of them do, a spread of 1.73 eV. The first polarisation lies at 22° from c and the last at 43° from b, 85° apart. In between, the strongest absorption falls back to 1.1 per μm, at 4.68 eV.", "Up to 10 eV, the mean ε₂, smoothed by 0.1 eV, has peaks of 8.2 at 3.8 eV, 4.8 at 5.2 eV and 2.4 at 7.6 eV.", "The remaining notes are on the crystal's structure and ground state.", "Its volume ends 6% smaller than in the measured structure from which it began. The calculation leaves out thermal and zero-point expansion."]}, "run_times": {"this_property": ["HSE06 single point with band energies (52 atoms, 18 k-points, bands at 7 k-points): 40 s on 32 vCPUs (Intel Xeon).", "r²SCAN+rVV10 single point with independent-particle optics (52 atoms, 32 k-points, 250 bands, k·p interpolation between the k-points): 46 s on 16 vCPUs (AMD EPYC).", "r²SCAN+rVV10 single point with independent-particle optics (52 atoms, 32 k-points, 1 k-point for the optics, 75 empty bands): 64 s on 16 vCPUs (Intel Xeon).", "Together these used 51 vCPU-minutes."]}}